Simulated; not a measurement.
{"material": "amorphous Al₀.₆Ti₀.₄O₁.₇ on Si", "family": "amorphous insulators on silicon, germanium and other cubic channels", "design": {"channel": "Si", "host": "Al", "guest": "Ti", "share": 0.4, "nitrogen": 0}, "what": "one periodic stack of amorphous Al₀.₆Ti₀.₄O₁.₇ and Si(001), with two interfaces", "formula": "Al28Ti19O96Si88", "method": "A stack is periodic, with two abrupt interfaces on Si(001), and has no native oxide, interlayer, hydrogen or fixed charge. The insulator has just enough extra anions to take the electrons of the faces' cut bonds. The insulator was melted and quenched between the faces by the learned potential PET-MAD, with every mass set to 25 u, under restraints that keep the channel whole, its back bonds free of anions, the anions apart and the film unpolarised. Then r²SCAN relaxed it for up to about eight steps at one k-point, with the channel's inner planes held, and lined up the two sides by the potentials at their atoms. The insulator's edges are medians over 6 cells of the glass alone, which PET-MAD quenched and r²SCAN relaxed. They are from PBE0 with 1/ε∞ of exact exchange, in one snapshot of PET-MAD's zero-point and 300 K vibrations. The channel's edges are HSE06's at r²SCAN's lattice, with the valence edge raised as spin–orbit coupling raises r²SCAN's. The code is our DFT code, but for the channel's lattice and spin–orbit shift and the glass's ε∞, which are VASP's.", "check_against_measurements": {"summary": "This method failed its check, against internal photoemission from one group on 12 channels and photoemission from seven groups on silicon. Between channels, a change in the insulator's conduction edge over the channel's valence edge was 0.68 eV off (root mean square), where 0.5 was allowed and predicting no change gives 0.70. A change of insulator was 0.69 eV off for electrons, against 0.64, and 0.87 for holes, against 0.92. Without silica, both were about twice as far off as predicting no change. Against internal photoemission, the conduction edges of insulators other than silica lay 0.5 eV too low on silicon, on average, and 0.5 eV too high on germanium. Barriers for holes were 0.7 eV too high on average, and Al₂O₃'s and HfO₂'s on silicon 0.9 to 2.3 eV too high. Nine of the alloy channels weren't compared, SiGe among them. The channel's gap, which the barrier for electrons subtracts, is unchecked, as are the density, the permittivity and the bonds.", "properties": {}}, "caveats": ["The potential feels no long-range field, and it sets where the ions near the interface end up, and so the interface's dipole. Melting eight pairs again in r²SCAN moved their mean barriers by up to 0.7 eV, and the standard errors leave that out.", "A stack has a gap if r²SCAN gives it over 0.3 eV at its one k-point. The others are averaged in, and the mean is unsound if they are the majority.", "By our own rule, a cell is partly crystallised if its cations' strongest Bragg peak is over half a perfect crystal's. Glassy ones have 0.15 to 0.4 of it, and some lie between.", "The hybrid's gaps of these glasses can miss those of real films by about 2 eV either way. Silica's is 9.9 eV against a measured 8.9 (Afanas'ev and Stesmans, 2000)."], "why_null": "On silicon, melts by this potential put the conduction edges of Al₂O₃, AlN and ZrO₂ 0.9 to 1.7 eV below those from internal photoemission, so such melts' barriers are left null where the cations are mostly Al or mostly Zr.", "against_photoemission": "This very pair wasn't compared. In the check's Al₂O₃ on Si, the insulator's conduction edge over the channel's valence edge is 1.37 eV below the median of 4 series of measurements (whose values span 0.6 eV), and the barrier for holes is 1.87 eV above the median of 6 series of measurements (whose values span 1.0 eV). This design may miss by another amount.", "this_stack": {"electron_barrier_ev": null, "hole_barrier_ev": null, "r2scan_gap_at_one_k_point_ev": 0.081}, "mean_of_all_stacks": {"electron_barrier_ev": null, "hole_barrier_ev": null, "percent_with_a_gap": 0.0}, "partly_crystallised": false, "strongest_bragg_peak_of_the_cations": 0.344, "mean_atom_of_the_channel_faces": {"bonds_to_insulator_anions": 2.0, "bonds_to_insulator_cations": 0.0, "bonds_along_the_face": 0.0, "share_with_under_four_bonds": 0.0}, "largest_force_left_ev_angstrom": 0.375, "quench_ps": 14.1, "structure_from_learned_potential": {"lattice_angstrom": [[10.88, 0.0, 0.0], [0.0, 10.88, 0.0], [0.0, 0.0, 30.632]], "sites_fractional": [["Si", 0.0231, 0.0175, 0.4399], ["Si", 0.2272, 0.2254, 0.4456], ["Si", 0.9765, 0.4745, 0.4477], ["Si", 0.2753, 0.7605, 0.4463], ["Si", 0.4739, 0.974, 0.4422], ["Si", 0.769, 0.2672, 0.4455], ["Si", 0.5286, 0.5145, 0.4448], ["Si", 0.7317, 0.7262, 0.4422], ["Si", 0.1222, 0.3723, 0.4022], ["Si", 0.3708, 0.1223, 0.3998], ["Si", 0.1312, 0.8682, 0.4001], ["Si", 0.3777, 0.6182, 0.4015], ["Si", 0.6284, 0.371, 0.3997], ["Si", 0.8759, 0.1265, 0.3996], ["Si", 0.6249, 0.8729, 0.3999], ["Si", 0.8769, 0.6186, 0.4002], ["Si", 1.0, 0.2514, 0.3551], ["Si", 0.249, 0.9976, 0.3546], ["Si", 0.0002, 0.7477, 0.3563], ["Si", 0.2481, 0.4976, 0.3572], ["Si", 0.4987, 0.2481, 0.3563], ["Si", 0.7492, 0.0004, 0.3561], ["Si", 0.499, 0.7471, 0.3556], ["Si", 0.75, 0.4988, 0.3549], ["Si", 0.125, 0.125, 0.3108], ["Si", 0.375, 0.375, 0.3108], ["Si", 0.125, 0.625, 0.3108], ["Si", 0.375, 0.875, 0.3108], ["Si", 0.625, 0.125, 0.3108], ["Si", 0.875, 0.375, 0.3108], ["Si", 0.625, 0.625, 0.3108], ["Si", 0.875, 0.875, 0.3108], ["Si", 0.0, 0.0, 0.2664], ["Si", 0.25, 0.25, 0.2664], ["Si", 0.0, 0.5, 0.2664], ["Si", 0.25, 0.75, 0.2664], ["Si", 0.5, 0.0, 0.2664], ["Si", 0.75, 0.25, 0.2664], ["Si", 0.5, 0.5, 0.2664], ["Si", 0.75, 0.75, 0.2664], ["Si", 0.125, 0.375, 0.222], ["Si", 0.375, 0.125, 0.222], ["Si", 0.125, 0.875, 0.222], ["Si", 0.375, 0.625, 0.222], ["Si", 0.625, 0.375, 0.222], ["Si", 0.875, 0.125, 0.222], ["Si", 0.625, 0.875, 0.222], ["Si", 0.875, 0.625, 0.222], ["Si", 0.0, 0.25, 0.1776], ["Si", 0.25, 0.0, 0.1776], ["Si", 0.0, 0.75, 0.1776], ["Si", 0.25, 0.5, 0.1776], ["Si", 0.5, 0.25, 0.1776], ["Si", 0.75, 0.0, 0.1776], ["Si", 0.5, 0.75, 0.1776], ["Si", 0.75, 0.5, 0.1776], ["Si", 0.125, 0.125, 0.1332], ["Si", 0.375, 0.375, 0.1332], ["Si", 0.125, 0.625, 0.1332], ["Si", 0.375, 0.875, 0.1332], ["Si", 0.625, 0.125, 0.1332], ["Si", 0.875, 0.375, 0.1332], ["Si", 0.625, 0.625, 0.1332], ["Si", 0.875, 0.875, 0.1332], ["Si", 0.9955, 0.0027, 0.0885], ["Si", 0.2471, 0.2545, 0.0877], ["Si", 0.9937, 0.5014, 0.0869], ["Si", 0.2474, 0.7587, 0.0886], ["Si", 0.4987, 0.9968, 0.0855], ["Si", 0.7445, 0.2593, 0.0885], ["Si", 0.4952, 0.5026, 0.0893], ["Si", 0.746, 0.7552, 0.0854], ["Si", 0.122, 0.3805, 0.0418], ["Si", 0.3674, 0.1251, 0.0434], ["Si", 0.1212, 0.8819, 0.043], ["Si", 0.3762, 0.6342, 0.0462], ["Si", 0.6105, 0.3777, 0.0427], ["Si", 0.8734, 0.1367, 0.0459], ["Si", 0.6243, 0.8768, 0.0354], ["Si", 0.8678, 0.6267, 0.0403], ["Si", 0.012, 0.2385, 0.997], ["Si", 0.2219, 0.0286, 0.9966], ["Si", 0.0192, 0.7345, 0.9989], ["Si", 0.2314, 0.5338, 0.0028], ["Si", 0.505, 0.2297, 0.9974], ["Si", 0.7327, 0.0435, 0.9978], ["Si", 0.5031, 0.7287, 0.9917], ["Si", 0.7146, 0.5192, 0.9979], ["O", 0.3787, 0.0065, 0.6429], ["Al", 0.4314, 0.9066, 0.6869], ["O", 0.8135, 0.7211, 0.8224], ["O", 0.4935, 0.481, 0.8981], ["Al", 0.3136, 0.1328, 0.6731], ["O", 0.9704, 0.7916, 0.954], ["Al", 0.8626, 0.3933, 0.909], ["O", 0.4511, 0.8614, 0.5722], ["O", 0.1737, 0.8287, 0.7919], ["Ti", 0.588, 0.1421, 0.5265], ["O", 0.1166, 0.1336, 0.9844], ["Al", 0.5022, 0.5579, 0.762], ["O", 0.8794, 0.9145, 0.5643], ["O", 0.2967, 0.8309, 0.7105], ["O", 0.8664, 0.1842, 0.5852], ["O", 0.5077, 0.4627, 0.4949], ["Al", 0.1167, 0.6335, 0.5227], ["O", 0.1263, 0.0892, 0.7708], ["O", 0.12, 0.5768, 0.8009], ["Al", 0.9561, 0.0689, 0.7572], ["O", 0.1755, 0.8381, 0.8917], ["Al", 0.0137, 0.8309, 0.9019], ["O", 0.1246, 0.6313, 0.9875], ["Ti", 0.6938, 0.9816, 0.7614], ["O", 0.0523, 0.7921, 0.6359], ["Al", 0.7795, 0.6883, 0.7673], ["Al", 0.7314, 0.2674, 0.6026], ["Al", 0.9608, 0.8978, 0.6684], ["O", 0.4656, 0.9393, 0.8865], ["Ti", 0.0652, 0.5743, 0.6295], ["O", 0.9863, 0.015, 0.6253], ["O", 0.8048, 0.0597, 0.7226], ["Ti", 0.1854, 0.9349, 0.7476], ["Ti", 0.1831, 0.7216, 0.8415], ["O", 0.0411, 0.408, 0.6347], ["Al", 0.6902, 0.781, 0.6785], ["O", 0.1516, 0.3013, 0.8224], ["O", 0.1639, 0.1549, 0.6582], ["O", 0.4029, 0.2622, 0.669], ["O", 0.6709, 0.0455, 0.5631], ["O", 0.4692, 0.4547, 0.8074], ["Al", 0.1457, 0.4452, 0.8524], ["Ti", 0.8907, 0.1252, 0.9089], ["O", 0.287, 0.4947, 0.6529], ["O", 0.0264, 0.7618, 0.5386], ["O", 0.0303, 0.5322, 0.4922], ["O", 0.4943, 0.6869, 0.7995], ["O", 0.4197, 0.7657, 0.9511], ["Ti", 0.2714, 0.6658, 0.6895], ["O", 0.5182, 0.4386, 0.7156], ["O", 0.8022, 0.8789, 0.6535], ["Ti", 0.5442, 0.2867, 0.8082], ["Ti", 0.0516, 0.1926, 0.62], ["Al", 0.4547, 0.7416, 0.6099], ["O", 0.1664, 0.5771, 0.5767], ["O", 0.8954, 0.5115, 0.7949], ["O", 0.9394, 0.4503, 0.7195], ["O", 0.6982, 0.213, 0.4883], ["O", 0.7448, 0.3356, 0.7119], ["Ti", 0.5176, 0.8199, 0.8398], ["Al", 0.7656, 0.5539, 0.6134], ["O", 0.6131, 0.6226, 0.9712], ["Al", 0.6409, 0.5614, 0.9107], ["O", 0.9155, 0.607, 0.612], ["Ti", 0.8042, 0.0302, 0.6007], ["O", 0.2771, 0.097, 0.8662], ["O", 0.7818, 0.3998, 0.6327], ["O", 0.2366, 0.3466, 0.8948], ["O", 0.6169, 0.1343, 0.9864], ["Al", 0.3326, 0.8621, 0.9155], ["O", 0.6787, 0.5422, 0.5668], ["O", 0.6729, 0.5715, 0.7506], ["O", 0.9222, 0.2268, 0.7697], ["O", 0.0169, 0.7028, 0.8641], ["O", 0.5356, 0.8003, 0.6576], ["O", 0.8629, 0.9718, 0.7905], ["O", 0.1105, 0.6141, 0.6928], ["Ti", 0.0219, 0.5758, 0.751], ["O", 0.7759, 0.5262, 0.8797], ["O", 0.2641, 0.5597, 0.8593], ["O", 0.9601, 0.9571, 0.4816], ["O", 0.6024, 0.1289, 0.7754], ["O", 0.3641, 0.3928, 0.5677], ["O", 0.6101, 0.2999, 0.566], ["O", 0.3212, 0.0526, 0.7238], ["Al", 0.4527, 0.0655, 0.7602], ["O", 0.044, 0.1356, 0.8908], ["Al", 0.171, 0.2123, 0.873], ["O", 0.6247, 0.6263, 0.4527], ["O", 0.4279, 0.9584, 0.8042], ["O", 0.6991, 0.3416, 0.8014], ["Al", 0.9006, 0.5864, 0.8486], ["O", 0.5266, 0.0379, 0.4862], ["O", 0.2405, 0.332, 0.7331], ["O", 0.7847, 0.7664, 0.489], ["O", 0.7484, 0.455, 0.951], ["O", 0.7085, 0.8109, 0.7357], ["O", 0.3619, 0.5883, 0.73], ["O", 0.4434, 0.2747, 0.9528], ["Al", 0.6682, 0.4814, 0.702], ["O", 0.2324, 0.6944, 0.4908], ["Ti", 0.5395, 0.4592, 0.5524], ["O", 0.9265, 0.2195, 0.6705], ["O", 0.5255, 0.2158, 0.8592], ["Ti", 0.3541, 0.3966, 0.6976], ["O", 0.9415, 0.2835, 0.9522], ["O", 0.3826, 0.1954, 0.7894], ["O", 0.9948, 0.4588, 0.8763], ["O", 0.2819, 0.973, 0.9538], ["Ti", 0.427, 0.0736, 0.852], ["O", 0.1247, 0.1188, 0.4563], ["O", 0.1518, 0.2244, 0.575], ["Al", 0.8204, 0.8796, 0.835], ["O", 0.3747, 0.8696, 0.4581], ["O", 0.8113, 0.2498, 0.8856], ["O", 0.7009, 0.6116, 0.664], ["O", 0.0303, 0.9439, 0.7181], ["O", 0.6981, 0.1491, 0.6418], ["O", 0.8714, 0.3708, 0.4604], ["O", 0.5412, 0.9725, 0.722], ["Al", 0.3133, 0.5231, 0.5968], ["Al", 0.7765, 0.1848, 0.6898], ["Al", 0.9163, 0.3774, 0.67], ["Ti", 0.8373, 0.3633, 0.7694], ["Ti", 0.4343, 0.5842, 0.8524], ["O", 0.4036, 0.1352, 0.555], ["O", 0.2795, 0.2761, 0.4911], ["O", 0.8156, 0.0365, 0.9542], ["Ti", 0.3564, 0.9889, 0.5817], ["O", 0.8998, 0.9324, 0.8803], ["O", 0.1965, 0.9477, 0.5719], ["O", 0.3091, 0.4937, 0.9614], ["O", 0.9251, 0.7016, 0.7414], ["O", 0.661, 0.9084, 0.821], ["O", 0.5764, 0.6885, 0.877], ["O", 0.4569, 0.5951, 0.5853], ["Al", 0.3691, 0.3911, 0.9251], ["Al", 0.9008, 0.8433, 0.5131], ["Al", 0.2906, 0.2593, 0.5472], ["O", 0.3111, 0.7188, 0.6344], ["Ti", 0.0506, 0.8786, 0.5856], ["Al", 0.2202, 0.2295, 0.777], ["O", 0.3563, 0.754, 0.8597]]}, "structure_after_r2scan": {"lattice_angstrom": [[10.88, 0.0, 0.0], [0.0, 10.88, 0.0], [0.0, 0.0, 30.632]], "sites_fractional": [["Si", 0.0276, 0.0197, 0.4408], ["Si", 0.2309, 0.2263, 0.445], ["Si", 0.9794, 0.4763, 0.448], ["Si", 0.2779, 0.7633, 0.4465], ["Si", 0.4763, 0.9744, 0.442], ["Si", 0.7734, 0.2706, 0.4449], ["Si", 0.5325, 0.5179, 0.445], ["Si", 0.7342, 0.728, 0.4428], ["Si", 0.1246, 0.3739, 0.4027], ["Si", 0.3736, 0.1231, 0.3998], ["Si", 0.1325, 0.8694, 0.4007], ["Si", 0.3792, 0.6195, 0.4022], ["Si", 0.63, 0.3726, 0.4001], ["Si", 0.8782, 0.126, 0.4004], ["Si", 0.6274, 0.8735, 0.4002], ["Si", 0.8789, 0.6202, 0.4009], ["Si", 0.001, 0.2522, 0.3556], ["Si", 0.2502, 0.9982, 0.3548], ["Si", 0.0014, 0.749, 0.3564], ["Si", 0.2495, 0.499, 0.3572], ["Si", 0.5003, 0.2493, 0.3561], ["Si", 0.7506, 0.0016, 0.3561], ["Si", 0.5002, 0.7479, 0.3558], ["Si", 0.7516, 0.5003, 0.3551], ["Si", 0.125, 0.125, 0.3108], ["Si", 0.375, 0.375, 0.3108], ["Si", 0.125, 0.625, 0.3108], ["Si", 0.375, 0.875, 0.3108], ["Si", 0.625, 0.125, 0.3108], ["Si", 0.875, 0.375, 0.3108], ["Si", 0.625, 0.625, 0.3108], ["Si", 0.875, 0.875, 0.3108], ["Si", 0.0, 0.0, 0.2664], ["Si", 0.25, 0.25, 0.2664], ["Si", 0.0, 0.5, 0.2664], ["Si", 0.25, 0.75, 0.2664], ["Si", 0.5, 0.0, 0.2664], ["Si", 0.75, 0.25, 0.2664], ["Si", 0.5, 0.5, 0.2664], ["Si", 0.75, 0.75, 0.2664], ["Si", 0.125, 0.375, 0.222], ["Si", 0.375, 0.125, 0.222], ["Si", 0.125, 0.875, 0.222], ["Si", 0.375, 0.625, 0.222], ["Si", 0.625, 0.375, 0.222], ["Si", 0.875, 0.125, 0.222], ["Si", 0.625, 0.875, 0.222], ["Si", 0.875, 0.625, 0.222], ["Si", 0.0, 0.25, 0.1776], ["Si", 0.25, 0.0, 0.1776], ["Si", 0.0, 0.75, 0.1776], ["Si", 0.25, 0.5, 0.1776], ["Si", 0.5, 0.25, 0.1776], ["Si", 0.75, 0.0, 0.1776], ["Si", 0.5, 0.75, 0.1776], ["Si", 0.75, 0.5, 0.1776], ["Si", 0.125, 0.125, 0.1332], ["Si", 0.375, 0.375, 0.1332], ["Si", 0.125, 0.625, 0.1332], ["Si", 0.375, 0.875, 0.1332], ["Si", 0.625, 0.125, 0.1332], ["Si", 0.875, 0.375, 0.1332], ["Si", 0.625, 0.625, 0.1332], ["Si", 0.875, 0.875, 0.1332], ["Si", 0.9974, 0.0003, 0.0891], ["Si", 0.2479, 0.253, 0.0886], ["Si", 0.9942, 0.5007, 0.0869], ["Si", 0.2489, 0.757, 0.0891], ["Si", 0.5007, 0.9936, 0.0864], ["Si", 0.7473, 0.2563, 0.0892], ["Si", 0.4973, 0.5005, 0.0904], ["Si", 0.7477, 0.7516, 0.0855], ["Si", 0.1227, 0.3777, 0.0427], ["Si", 0.3685, 0.1214, 0.0456], ["Si", 0.1209, 0.8776, 0.0433], ["Si", 0.3776, 0.6299, 0.0477], ["Si", 0.6131, 0.3744, 0.0444], ["Si", 0.8741, 0.1315, 0.0468], ["Si", 0.6255, 0.8711, 0.0359], ["Si", 0.8684, 0.6243, 0.039], ["Si", 0.0119, 0.2345, 0.9997], ["Si", 0.2218, 0.0271, 0.9998], ["Si", 0.0234, 0.7299, 0.9987], ["Si", 0.2347, 0.5289, 0.0049], ["Si", 0.5112, 0.2225, 0.0019], ["Si", 0.7358, 0.0349, 0.9997], ["Si", 0.5042, 0.7217, 0.994], ["Si", 0.7129, 0.5136, 0.9982], ["O", 0.3797, 0.0099, 0.6448], ["Al", 0.4357, 0.9086, 0.6876], ["O", 0.8106, 0.7145, 0.8231], ["O", 0.4868, 0.4615, 0.8983], ["Al", 0.3144, 0.1376, 0.674], ["O", 0.9849, 0.7833, 0.9517], ["Al", 0.8596, 0.385, 0.9118], ["O", 0.4548, 0.8607, 0.5749], ["O", 0.1717, 0.8628, 0.7961], ["Ti", 0.5916, 0.1455, 0.5252], ["O", 0.1164, 0.1306, 0.9866], ["Al", 0.519, 0.5569, 0.7573], ["O", 0.8844, 0.9181, 0.5647], ["O", 0.3002, 0.8406, 0.7147], ["O", 0.87, 0.196, 0.5862], ["O", 0.511, 0.4644, 0.4955], ["Al", 0.1205, 0.6351, 0.5228], ["O", 0.1239, 0.1067, 0.7709], ["O", 0.1427, 0.6288, 0.7823], ["Al", 0.9547, 0.0764, 0.7578], ["O", 0.1973, 0.8156, 0.8904], ["Al", 0.0313, 0.8166, 0.8994], ["O", 0.129, 0.626, 0.9888], ["Ti", 0.6955, 0.9813, 0.7624], ["O", 0.0564, 0.805, 0.6366], ["Al", 0.7525, 0.6934, 0.769], ["Al", 0.7319, 0.272, 0.6037], ["Al", 0.9649, 0.9116, 0.6679], ["O", 0.4574, 0.9056, 0.8848], ["Ti", 0.0768, 0.5646, 0.6301], ["O", 0.9908, 0.0244, 0.6242], ["O", 0.8052, 0.0603, 0.7242], ["Ti", 0.1852, 0.9518, 0.7489], ["Ti", 0.1887, 0.7168, 0.8319], ["O", 0.0432, 0.3972, 0.6335], ["Al", 0.6977, 0.7881, 0.6769], ["O", 0.1597, 0.2958, 0.8297], ["O", 0.1653, 0.1626, 0.6591], ["O", 0.4041, 0.2674, 0.6714], ["O", 0.6784, 0.0519, 0.5628], ["O", 0.476, 0.4606, 0.8045], ["Al", 0.1463, 0.4219, 0.8687], ["Ti", 0.8948, 0.1181, 0.9117], ["O", 0.2786, 0.493, 0.6524], ["O", 0.0296, 0.7625, 0.5398], ["O", 0.0342, 0.5326, 0.493], ["O", 0.5597, 0.6984, 0.7859], ["O", 0.4184, 0.76, 0.9537], ["Ti", 0.2687, 0.6776, 0.6949], ["O", 0.5256, 0.4545, 0.708], ["O", 0.807, 0.8892, 0.6528], ["Ti", 0.5537, 0.2746, 0.8112], ["Ti", 0.0559, 0.2007, 0.6193], ["Al", 0.4577, 0.7411, 0.6127], ["O", 0.1743, 0.5769, 0.5769], ["O", 0.9255, 0.5012, 0.7976], ["O", 0.9237, 0.4594, 0.7166], ["O", 0.7022, 0.2167, 0.4884], ["O", 0.7359, 0.3252, 0.7153], ["Ti", 0.5247, 0.7977, 0.8331], ["Al", 0.7729, 0.5609, 0.6139], ["O", 0.6098, 0.6146, 0.971], ["Al", 0.635, 0.5467, 0.9102], ["O", 0.927, 0.6018, 0.6135], ["Ti", 0.8094, 0.0372, 0.5999], ["O", 0.286, 0.0809, 0.8653], ["O", 0.7756, 0.4065, 0.6375], ["O", 0.2359, 0.3232, 0.9046], ["O", 0.6212, 0.1274, 0.9888], ["Al", 0.3315, 0.861, 0.9216], ["O", 0.6834, 0.5442, 0.5683], ["O", 0.6946, 0.5498, 0.7494], ["O", 0.9161, 0.2337, 0.7704], ["O", 0.0255, 0.692, 0.8596], ["O", 0.5416, 0.8058, 0.6586], ["O", 0.865, 0.975, 0.7916], ["O", 0.1057, 0.6161, 0.6905], ["Ti", 0.0107, 0.5865, 0.7481], ["O", 0.7748, 0.5203, 0.8801], ["O", 0.2503, 0.5425, 0.8589], ["O", 0.9694, 0.9607, 0.4839], ["O", 0.6056, 0.1332, 0.7768], ["O", 0.3713, 0.3898, 0.568], ["O", 0.6133, 0.3039, 0.5666], ["O", 0.3203, 0.0654, 0.7258], ["Al", 0.4534, 0.0733, 0.7609], ["O", 0.0498, 0.1207, 0.8941], ["Al", 0.1796, 0.191, 0.8766], ["O", 0.6275, 0.6291, 0.4552], ["O", 0.4372, 0.9581, 0.8032], ["O", 0.7027, 0.3452, 0.8068], ["Al", 0.9014, 0.5809, 0.8495], ["O", 0.5313, 0.038, 0.4863], ["O", 0.2461, 0.348, 0.7371], ["O", 0.7883, 0.7716, 0.4892], ["O", 0.7421, 0.4453, 0.9511], ["O", 0.7068, 0.8194, 0.7339], ["O", 0.3703, 0.5956, 0.7304], ["O", 0.4502, 0.2651, 0.9568], ["Al", 0.6842, 0.4757, 0.6971], ["O", 0.2357, 0.6984, 0.4916], ["Ti", 0.5447, 0.4619, 0.5528], ["O", 0.926, 0.2181, 0.6725], ["O", 0.5362, 0.1939, 0.8606], ["Ti", 0.3557, 0.4049, 0.6978], ["O", 0.9409, 0.2758, 0.954], ["O", 0.3875, 0.2044, 0.7902], ["O", 0.9934, 0.4534, 0.8833], ["O", 0.2807, 0.9775, 0.9552], ["Ti", 0.4376, 0.0501, 0.8543], ["O", 0.128, 0.1218, 0.4573], ["O", 0.1586, 0.2254, 0.5746], ["Al", 0.8284, 0.8749, 0.8349], ["O", 0.3766, 0.8724, 0.4593], ["O", 0.8151, 0.241, 0.8875], ["O", 0.7105, 0.6226, 0.6635], ["O", 0.0302, 0.9558, 0.7184], ["O", 0.7014, 0.1514, 0.6417], ["O", 0.8741, 0.3733, 0.4615], ["O", 0.541, 0.982, 0.7227], ["Al", 0.318, 0.516, 0.597], ["Al", 0.775, 0.1837, 0.6909], ["Al", 0.9204, 0.3744, 0.6699], ["Ti", 0.8329, 0.3703, 0.7701], ["Ti", 0.4228, 0.5587, 0.851], ["O", 0.4093, 0.1356, 0.5557], ["O", 0.2871, 0.276, 0.4904], ["O", 0.8148, 0.0259, 0.9545], ["Ti", 0.3629, 0.9904, 0.583], ["O", 0.914, 0.9179, 0.8796], ["O", 0.2041, 0.9494, 0.5732], ["O", 0.3113, 0.4909, 0.9626], ["O", 0.9058, 0.7043, 0.7429], ["O", 0.6667, 0.9067, 0.8216], ["O", 0.5599, 0.6643, 0.8734], ["O", 0.4587, 0.594, 0.5889], ["Al", 0.3717, 0.3783, 0.931], ["Al", 0.9056, 0.8458, 0.5134], ["Al", 0.2973, 0.258, 0.5461], ["O", 0.3187, 0.7256, 0.6412], ["Ti", 0.0551, 0.8829, 0.5854], ["Al", 0.2242, 0.2407, 0.78], ["O", 0.3643, 0.7183, 0.8309]]}, "definitions": "The barrier for holes is the channel's valence edge less the insulator's, and that for electrons is the insulator's conduction edge less the channel's. By our own rule, the glass's valence edge passes over one filled level for every 20 anions, which in oxides usually puts it 0.2 to 0.7 eV under the highest, and with nitrogen can put it further. Its conduction edge passes over up to as many empty levels that are spread over fewer than ten atoms.", "run_times": ["r²SCAN and HSE06 on the channel's crystal in our DFT code (8 atoms): 26 s on 16 vCPUs (Intel Xeon).", "melt, quench and vibrations of the glass with PET-MAD, 6 runs (116 atoms): 2,642 to 3,675 s each on 4 vCPUs (AMD EPYC).", "r²SCAN relaxation of the glass in our DFT code, 6 runs (116 atoms): 158 to 396 s each on 16 vCPUs (AMD EPYC, Intel Xeon).", "levels of the glass in our DFT code, once with HSE06 and twice with dielectric-dependent PBE0, 6 runs (116 atoms): 231 to 496 s each on 16 vCPUs (AMD EPYC, Intel Xeon).", "melt and quench of the insulator on the channel with PET-MAD, 10 runs (231 atoms): 546 to 1,390 s each on 16 vCPUs (AMD EPYC, Intel Xeon).", "r²SCAN relaxation of the stack in our DFT code, 10 runs (231 atoms): 134 to 501 s each on 16 vCPUs (AMD EPYC, Intel Xeon)."]}